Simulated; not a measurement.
{"formula": "Tl6Ge2O7", "space_group": "P-3", "property": "relaxed structure and formation energy", "method": {"name": "r²SCAN", "program": "our DFT code", "known_error": "On oxides and halides in our tests, it missed measured formation enthalpies by 0.07 eV per atom and volumes by 1% on average. Its competing phases and elements may have used any of our builds. Put on one zero, their energies agreed within 0.13 meV per atom in nine of ten, but about one magnetic run in fifty ended in another state."}, "notes": ["A learned potential took the relaxation's first steps, and DFT finished it. No distortion of lower symmetry was looked for, except any that an order of spins or orbitals brings, so the crystal may be unstable against one.", "The values with spin–orbit coupling rest on a further run, with no atom moved. All the others leave it out. In our tests on six compounds, our DFT code and VASP differed by 0.01 eV per atom on average in the coupling's effect on the formation energy.", "The hull is built from a list of measured and predicted phases of these elements, in the same method. Most of those were relaxed by a learned potential and then loosely by DFT, which in a few left the potential's cell as it was.", "Without spin–orbit coupling, which lowers free atoms of Tl, Pb, Bi and Po, the cohesive energy is too high.", "A label such as Tl1 counts that element's sites, in the structure's order.", "The formation energy is relative to hcp Tl, diamond Ge and O₂ molecules.", "Our list of phases has no other structure of this formula, so none was compared.", "The gap in r²SCAN is typically 20 to 30% too narrow, by our tests.", "With spin–orbit coupling a gap in r²SCAN is usually too narrow, so it needn't be nearer the real one than the gap without."], "caution": "Some of these results are doubtful; see the notes after them.", "structure": {"cell": {"a": 9.958, "c": 8.15}, "sites": [["Tl", "6g", 0.0426, 0.3542, 0.1204], ["Tl", "6g", 0.0397, 0.3602, 0.6323], ["Ge", "2d", "1/3", "2/3", 0.4043], ["Ge", "2d", "1/3", "2/3", 0.8424], ["O", "2d", "1/3", "2/3", 0.6232], ["O", "6g", 0.1393, 0.5438, 0.8943], ["O", "6g", 0.1396, 0.5424, 0.3513]], "relaxed_in": "r²SCAN", "before_relaxation": {"source": "a calculated one from the Materials Cloud three-dimensional crystals database, as copied in the data set Massive Atomic Diversity", "space_group": "P-3", "cell": {"a": 9.82, "c": 8.188}, "sites": [["Tl", "6g", 0.0396, 0.3491, 0.1201], ["Tl", "6g", 0.0395, 0.3584, 0.6318], ["Ge", "2d", "1/3", "2/3", 0.4046], ["Ge", "2d", "1/3", "2/3", 0.8429], ["O", "2d", "1/3", "2/3", 0.6236], ["O", "6g", 0.1363, 0.5386, 0.8943], ["O", "6g", 0.1367, 0.5352, 0.3526]]}}, "values": {"formation_energy_eV_per_atom": -1.225, "energy_above_hull_meV_per_atom": 0, "cohesive_energy_eV_per_atom": 3.9, "band_gap_eV": 1.84, "gap_is_direct": false, "least_direct_gap_eV": 1.88, "density_g_per_cm3": 7.04, "volume_Å3_per_atom": 23.33, "magnetic_order": "none", "formation_energy_with_spin_orbit_eV_per_atom": -1.167, "band_gap_with_spin_orbit_eV": 1.74, "least_direct_gap_with_spin_orbit_eV": 1.78, "dimensions_of_bonding": 3, "is_polar": false, "nearest_neighbours_Å": {"Ge–O": 1.74, "Tl–O": 2.42}, "neighbours": {"Tl1": "3 O (1 at 2.46 and 2 at 2.48 Å) [distorted TlO₃ trigonal pyramid]", "Tl2": "4 O at 2.42 to 2.99 Å [TlO₄, all to one side, with angles of 58 to 109°]", "Ge1 and Ge2": "4 O at 1.74 to 1.79 Å [GeO₄ tetrahedron, angles 104 to 114°]", "O1": "2 Ge at 1.78 and 1.79 Å (180° apart) and 3 Tl at 2.99 Å", "O2 and O3": "1 Ge at 1.74 to 1.75 Å and 3 Tl at 2.42 to 2.78 Å"}, "shortest_distances_of_other_pairs_Å": {"Tl–Ge": 3.45, "Ge–Ge": 3.57, "Tl–Tl": 3.87}, "lowest_mixture_of_other_formulas": [{"formula": "Tl8Ge5O14", "space_group": "R-3c", "share_of_atoms": 0.72, "formation_energy_eV_per_atom": -1.406, "structure_is_from": "the Materials Project"}, {"formula": "Tl2O", "space_group": "R-3m", "share_of_atoms": 0.28, "formation_energy_eV_per_atom": -0.664, "structure_is_from": "the Materials Project"}], "energy_above_that_mixture_meV_per_atom": -27}, "notes_on_the_results": {"notes": ["Through its 3 O, Tl1 shares edges with 2 Tl, and corners with 2 Tl (Tl–O–Tl 102 to 105°) and 3 Ge. Through its 4 O, Tl2 shares edges with 2 Tl and 2 Ge, and corners with 4 Tl (Tl–O–Tl 102 to 120°) and 1 Ge. Through its 4 O, each Ge shares edges with 3 Tl, and corners with 6 Tl and 1 Ge (Ge–O–Ge 180°).", "The relaxed crystal is itself among the listed phases, one built by analogy with a form of Tl₆Si₂O₇.", "No moments survive from a start with parallel spins.", "The band gap is indirect, from a point near k = (0, 0, 0.32) to Γ. At their nearest, the two edges' k-points lie 0.25 Å⁻¹ apart. The least direct gap lies at Γ. Here k is in the reciprocal axes of the conventional cell.", "Its band edges weren't searched for again with spin–orbit coupling, so its gap with that may be too wide."]}, "run_times": {"relaxation_and_ground_state": ["The learned potential PET-MAD, first guess at the structure, which DFT may not use (30 atoms): 11 s on 4 vCPUs (Intel Xeon).", "Our DFT code, r²SCAN single point (30 atoms, 18 k-points, spin-polarised): 9 s on 16 vCPUs (AMD EPYC).", "Our DFT code, r²SCAN single point, 2 runs (30 atoms): 16 s (9 k-points) and 90 s (80 k-points) on 4 vCPUs.", "Our DFT code, r²SCAN relaxation (30 atoms, 18 k-points, 6 steps): 45 s on 4 vCPUs (Intel Xeon 6975P-C).", "Our DFT code, r²SCAN single point with band energies, 3 runs (30 atoms, 18 k-points): from 18 s (bands at 8 k-points) to 26 s (bands at 7 k-points) on 4 vCPUs, summing to 70 s.", "Our DFT code, r²SCAN+SOC single point with band energies (30 atoms, 9 k-points, bands at 7 k-points): 48 s on 4 vCPUs (Intel Xeon 6975P-C).", "Together these used 21 vCPU-minutes."]}}